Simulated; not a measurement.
{"formula": "YAuGe", "space_group": "P6_3mc", "property": "sound speeds, the Debye temperature, and rough estimates of the thermal conductivity", "method": {"name": "Christoffel's equation for sound, starting from the crystal as relaxed in vdW-DF2", "program": "VASP 6.6.1", "run_in": "vdW-DF2", "by_quantity": ["Debye temperature, longitudinal speed of sound, transverse speed of sound: vdW-DF2, from the elastic constants"], "in_general": "The elastic constants, from strained cells in the ground state's own method, give the speeds and the Debye temperature. Cahill's model gives the conductivity of a glass, and Slack's formula a rough one for the crystal, with no scattering calculated and the anharmonicity guessed from Poisson's ratio. In our test on 51 measured crystals, with r²SCAN's elastic constants, Slack's was typically off by a factor of 2.6, either way. The ground state's own program gives the stresses. Our own scripts fit the elastic constants to them, and apply the published formulas."}, "structure": {"cell": {"a": 4.599, "c": 7.627}, "sites": [["Y", "2a", 0, 0, 0], ["Au", "2b", "1/3", "2/3", 0.2074], ["Ge", "2b", "1/3", "2/3", 0.7971]], "relaxed_in": "vdW-DF2", "starting_structure": "a measured one from the Crystallography Open Database"}, "values": {"longitudinal_sound_speed_of_a_polycrystal_in_km/s": 3.53, "shear_sound_speed_of_a_polycrystal_in_km/s": 1.81, "Debye_mean_of_the_sound_speeds_in_km/s": 2.02, "highest_sound_speed_in_any_direction_in_km/s": 3.63, "lowest_sound_speed_in_any_direction_in_km/s": 1.52, "acoustic_impedance_of_a_polycrystal_in_MRayl": 30.1, "Debye_temperature_from_the_elastic_constants_in_K": 210, "least_lattice_thermal_conductivity_at_300_K_by_Cahill's_model_in_W/(m_K)": 0.47, "lattice_thermal_conductivity_at_300_K_by_Slack's_formula_in_W/(m_K)": null}, "notes_on_the_results": {"notes": ["Sound, from the elastic constants by VASP's vdW-DF2: in a polycrystal 3.53 km/s lengthwise and 1.81 in shear, from a bulk modulus of 69.4 GPa, a shear modulus of 27.8 GPa and a density of 8.52 g/cm³. Its acoustic impedance is 30.1 MRayl.", "The three waves' speeds in km/s are 3.63, 2.05 and 1.52 along a; 3.33, 2.05 and 2.05 along c. Over all directions they range from 1.52 to 3.63.", "Debye temperature: 210 K, from a mean speed of 2.02 km/s, which is over the single crystal's directions and weights the slowest waves most.", "Cahill's model gives 0.47 W/(m K) at 300 K for the conductivity that its lattice would have as a glass, which is roughly the least that it could have.", "In vdW-DF2 it is a metal, whose electrons carry and scatter heat, so Slack's estimate is left out."]}, "run_times": {"this_calculation": ["The learned potential PET-OMat, finite-difference Hessian to precondition DFT's relaxation, 4 runs (6 atoms): 8 to 9 s each on 4 vCPUs (Intel Xeon), summing to 34 s.", "VASP, vdW-DF2 relaxation in a fixed cell for the elastic constants, 4 runs (6 atoms, 2,025 k-points): from 15 min (4 steps) to 2.6 h (6 steps) on 16 vCPUs, summing to 4.3 h.", "Together these used 69 vCPU-hours."]}}